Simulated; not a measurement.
{"formula": "As2Se2S", "space_group": "C2/m", "property": "point defect", "of": {"defect": "Se on S's site"}, "method": {"name": "HSE06 supercell at one k-point, with the atoms held where r²SCAN+rVV10 left them after a search in PBEsol, and corrected for its size", "program": "VASP 6.6.1, with our DFT code for the band gap and the permittivities, and pydefect 0.10.1 for the correction", "known_error": "This sort of defect wasn't checked systematically, but donors' levels deeper than 0.1 eV were 0.3 eV from measured ones on average, and anion vacancies' 0.5 eV."}, "notes": ["Charges from +2 to −2 were calculated, in a supercell of 50 atoms whose images lie 9.5 Å apart. There, at one mean-value k-point, away from Γ, VASP relaxed 16 defect structures with PBEsol, and then, with r²SCAN+rVV10, the best at each charge that the defect held. A relaxation stops, often at its first step in the second functional, once it is predicted to gain under 4 meV more in the first or 8 meV in the second, and that gain is counted. One that runs out of steps may have up to 50 meV left. The size correction (after Kumagai and Oba) uses a static permittivity of 11 to 180 by axis.", "An electron that might trap itself beside it wasn't sought. Only the nearest neighbours are listed, so longer bonds may be left out."], "caution": "Some of these results are doubtful; see the notes after them.", "structure": {"cell": {"a": 13.73, "b": 3.672, "c": 9.455, "beta": 95.85}, "sites": [["As", "4i", 0.1076, 0, 0.4223], ["As", "4i", 0.2938, 0, 0.8689], ["Se", "4i", 0.2672, 0, 0.3302], ["Se", "4i", 0.4758, 0, 0.7204], ["S", "4i", 0.1431, 0, 0.9568]], "relaxed_in": "r²SCAN+rVV10", "starting_structure": "a calculated one, made by putting other elements into a structure from the Materials Project or the Crystallography Open Database and relaxing it with the learned potential PET-OMat"}, "values": {"host_band_gap_eV": 1.11, "stable_charges": [0, -2], "transition_levels": [{"charges": "0/-2", "above_valence_band_eV": 0.88, "below_conduction_band_eV": 0.23}]}, "ground_state": {"method": "r²SCAN+rVV10", "program": "our DFT code", "energy_above_hull_meV_per_atom": 36, "magnetic_order": "none"}, "notes_on_the_results": {"notes": ["VASP then ran HSE06 on three of the defect's structures and on the perfect cell, with the atoms held. Those are the states that were stable in r²SCAN or might become so, and the hybrid hasn't tested any other charge. The valence-band top is the perfect cell's highest level, moved by r²SCAN's step from its k-point to the true top, and the gap of 1.1 eV is HSE06's by our DFT code.", "As the Fermi level rises through the gap, the defect's charge goes from 0 to −2. (0/−2) lies 0.88 eV above the valence-band top and 0.23 eV below the conduction-band bottom. It takes more than one electron at once (negative U), and there the charge −1 lies 0.41 eV higher. No positive state was found to be stable in the gap.", "Counting from the valence-band top, the study from r²SCAN+rVV10's energies, in the same gap, has (0/−2) at 0.85 eV.", "At a charge of 0, it has 3 As at 2.45 to 2.66 Å, where S had 3 As at 2.31 to 2.56 Å. At a charge of −2, it has 3 As at 2.44 to 2.87 Å, where S had 3 As at 2.31 to 2.56 Å.", "That near the conduction-band bottom, and at so high a charge, (0/−2) may not lie in the gap at all, given the error of the correction for the cell's size.", "The remaining notes are on the crystal's structure and ground state.", "Another structure of this formula, one from our own calculations in space group P1, whose strongest bonds, judged by their lengths, form layers, lies 34 meV per atom below the crystal.", "At its size, the gap in r²SCAN+rVV10 is typically 20 to 40% too narrow, by our tests, and can be under half the real one."]}, "run_times": {"this_property": ["Our DFT code, r²SCAN single point, 2 runs (10 atoms): 9 s (40 k-points) and 16 s (160 k-points) on 4 vCPUs (AMD EPYC).", "Our DFT code, r²SCAN single point with band energies (10 atoms, 108 k-points, bands at 159 k-points): 14 s on 16 vCPUs (AMD EPYC).", "Our DFT code, r²SCAN single point with band energies, 4 runs (10 atoms): from 14 s (108 k-points, bands at 20 k-points) to 19 s (96 k-points, bands at 4 k-points) on 4 vCPUs (AMD EPYC), summing to 66 s.", "Our DFT code, HSE06 single point with band energies (10 atoms, 81 k-points, bands at 10 k-points): 3.9 min on 16 vCPUs (AMD EPYC).", "Our DFT code, r²SCAN DFPT Γ-point phonons, permittivity and Born charges with their ground state (10 atoms, 108 k-points, 525-point k-mesh for the density and further k-points of its own for the field's response): 4.3 min on 16 vCPUs (AMD EPYC).", "Our DFT code, r²SCAN DFPT Γ-point phonons with their ground state (10 atoms, 432 k-points): 2.0 min on 16 vCPUs (AMD EPYC).", "pydefect, finite-size charge corrections, 17 runs: 2 to 4 s each on 4 vCPUs, summing to 55 s.", "Its runs, timed or not, include those on the perfect crystal, and the semilocal search for the defect's structures."]}}